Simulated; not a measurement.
{"formula": "RaCoPoO6", "space_group": "C2", "property": "refractive index and optical absorption", "method": {"name": "r²SCAN+U by independent particles, moved to HSE06's gap, without excitons, local fields, phonons or spin–orbit coupling", "program": "dft", "known_error": "We have no test on magnets, and in our tests on 54 other crystals with direct gaps over 1.2 eV, it missed the refractive index measured below the gap by 3% on average."}, "notes": ["In a magnet one shift for all transitions is crude, and those within an ion's own shell, which colour many such crystals, are missing. If p, d or f levels of Po form a band edge, spin–orbit coupling mixes them, which can brighten a weak or forbidden transition, though not one that parity forbids, and can shrink the spread between polarisations.", "The onsets share the error of HSE06's gap. In our tests on 44 magnetic insulators of 3d metals, HSE06 missed the measured gap, mostly an edge of absorption, by 0.7 eV on average, and was usually too wide.", "The remaining notes are on the crystal's structure and ground state.", "The crystal's structure is within 0.1 Å of space group P312.", "Nearly all the compounds of Po and Ra from which the hull is built are copies of like elements' compounds, so a missing competing phase is likelier than usual.", "In our tests on oxides, the gap in r²SCAN with a U missed measured ones by 0.5 eV on average, and was about as often too wide as too narrow.", "r²SCAN+U can choose the wrong magnetic order, or give one to a crystal that really has none.", "With a U, an order of the d orbitals can distort a crystal far more than it really does."], "caution": "The crystal's structure or ground state is in some doubt; see the notes after the results.", "values": {"refractive_index_at_long_wavelengths": 2.17, "electronic_permittivity": 4.71, "refractive_index_at_589_nm": 2.3, "refractive_index_at_589_nm_by_polarisation": {"at 15° from c": 2.17, "at 15° from a": 2.34, "along b": 2.37}, "birefringence_at_long_wavelengths": 0.158, "birefringence_at_589_nm": 0.2, "abbe_number": 11, "onset_of_direct_absorption_at_1_per_μm_eV": 3.11, "onset_above_band_gap_eV": 0.05, "onset_of_direct_absorption_at_10_per_μm_eV": 3.51, "direct_absorption_at_589_nm_per_μm": 0, "efficiency_of_an_ideal_solar_cell_0.5_μm_thick_by_direct_absorption_percent": 3.4}, "structure": {"cell": {"a": 5.249, "b": 9.014, "c": 6, "beta": 90.56}, "sites": [["Ra", "2a", 0, 0, 0], ["Co", "2b", 0, 0.6705, 0.5], ["Po", "2b", 0, 0.3328, 0.5], ["O", "4c", 0.1105, 0.5115, 0.687], ["O", "4c", 0.1744, 0.7982, 0.686], ["O", "4c", 0.21, 0.187, 0.6871]], "relaxed_in": "r²SCAN+U (U = 2.3 eV on Co)", "starting_structure": "a guess, made by putting other elements into another crystal's structure, with its cell estimated from like compounds, by learned potentials and a fit to DFT's volumes"}, "ground_state": {"method": "r²SCAN+U", "program": "dft", "energy_above_hull_meV_per_atom": 30, "magnetic_order": "antiferromagnetic"}, "notes_on_the_results": {"notes": ["Every transition is moved up by 1.23 eV, which makes the least direct gap 3.05 eV, as in HSE06. That is also its band gap.", "The transition across r²SCAN+U's least direct gap is weak: its Kane energy 2|p|²/m is 0.05 eV, as a mean over polarisations. The first transition at that point whose mean Kane energy is 1 eV or more lies 2.06 eV higher.", "Some polarisation reaches 1 per μm at 3.06 eV, and at 3.22 eV all of them do, a spread of 0.16 eV. The first polarisation lies at 3° from a and the last at 13° from c, 73° apart.", "Up to 10 eV, the mean ε₂, smoothed by 0.1 eV, has peaks of 5.6 at 4.2 eV, 5.0 at 5.7 eV, 5.1 at 6.1 eV and 4.1 at 9.3 eV.", "Sunlight (AM1.5G) offers 1.6 mA/cm² above the band gap of 3.05 eV, of which a film 500 nm thick on a mirror, with no reflection at its front, absorbs 1.4. With only the radiative loss of a perfect absorber with that gap, a film's efficiency would be 3.4%.", "The remaining notes are on the crystal's structure and ground state.", "The crystal's relaxation began in space group P312 with 9 atoms in the primitive cell, and didn't keep that symmetry."]}, "run_times": {"this_property": ["HSE06 single point with band energies (18 atoms, 30 k-points, bands at 4 k-points, spin-polarised): 2.1 min on 32 vCPUs (Intel Xeon).", "r²SCAN+U single point with independent-particle optics, 2 runs (18 atoms, 144 k-points, spin-polarised): 3.0 min (1 k-point for the optics, 47 empty bands) and 21 min (79 empty bands, k·p interpolation between the k-points) on 16 vCPUs (Intel Xeon).", "Together these used 7.4 vCPU-hours."]}}